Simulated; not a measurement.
{"material": "amorphous Ta₀.₇Lu₀.₃O₂.₂ on GaN", "family": "amorphous insulators on GaN and silicon carbide", "design": {"channel": "GaN", "host": "Ta", "guest": "Lu", "share": 0.3, "nitrogen": 0}, "what": "one periodic stack of amorphous Ta₀.₇Lu₀.₃O₂.₂ and GaN(0001), with two interfaces", "formula": "Ga120Lu9Ta21H18N120O75", "method": "Quenched from the melt with the learned potential PET-MAD, and partly relaxed in r²SCAN with the channel's inner planes held. The barriers use this stack's line-up, HSE06 edges for the channel, and dielectric-dependent PBE0 edges for the vibrating glass. The channel is two mirrored halves, whose backs are capped with hydrogen and face each other across a gap.", "check_against_measurements": {"summary": "Barriers for holes were compared with 18 photoemission values from three groups, mostly of simple oxides on GaN. A change of insulator within one group's values was 0.63 eV off, against 1.03 eV for predicting no change, but among the metal oxides alone it was hardly better than predicting no change. Barriers for electrons failed the same check (1.6 eV off, no better than no change), and oxynitrides, the interface's own dipole and the other properties are unchecked.", "properties": {"barrier for holes": {"bar": "missed, with an error in a change of 0.63 eV, where 0.5 was allowed and predicting no change gives 1.03", "least_change_taken_as_resolved": "0.65 eV"}}, "failed": {"barrier for electrons": "an error in a change of 1.63 eV, against a bar of 0.50 and 1.60 for predicting no change"}}, "known_limit": "Against 12 measured cases on GaN and SiC, ten of this method's conduction edges were within about 0.8 eV, as often high as low. MgO's was about 3 eV too low, and that of an oxide of Al and Ti 1.5 eV too high. So a change in the barrier for electrons between insulators was no better than predicting none.", "caveats": ["By our own rule, a cell is partly crystallised if its cations' strongest Bragg peak is over half a perfect crystal's. Glassy ones have 0.15 to 0.4 of it, and some lie between.", "The hybrid's gaps of these glasses can miss those of real films by about 2 eV either way. Silica's is 9.9 eV against a measured 8.9 (Afanas'ev and Stesmans, 2000), and MgO's barriers on GaN are 2.3 eV for holes and 0.1 for electrons, against a measured 1.2 and 2.8 (Supardan and colleagues, 2019)."], "against_photoemission": "This very pair wasn't compared. In the check's Ta₂O₅ on GaN, the insulator's conduction edge over the channel's valence edge is 0.78 eV above one group's measured value, and the barrier for holes is 0.44 eV above one group's measured value. This design may miss by another amount.", "quench_ps": 13.8, "partly_crystallised": false, "strongest_bragg_peak_of_the_cations": 0.275, "barriers_ev": {"electrons": 1.531, "holes": 0.973}, "r2scan_gap_at_one_k_point_ev": 2.373, "largest_force_left_ev_angstrom": 0.138, "structure_from_learned_potential": {"lattice_angstrom": [[9.567, 5.524, 0.0], [-9.567, 5.524, 0.0], [0.0, 0.0, 44.225]], "sites_fractional": [["Ga", 0.9978, 0.5001, 0.6322], ["Ga", 0.1639, 0.8347, 0.6337], ["Ga", 0.9972, 0.9993, 0.6342], ["Ga", 0.1618, 0.3328, 0.6341], ["Ga", 0.3287, 0.6663, 0.634], ["Ga", 0.3288, 0.1663, 0.6346], ["Ga", 0.4922, 0.4988, 0.6345], ["Ga", 0.664, 0.8343, 0.6341], ["Ga", 0.4981, 0.0019, 0.6339], ["Ga", 0.6664, 0.3402, 0.6356], ["Ga", 0.8348, 0.6664, 0.6342], ["Ga", 0.8301, 0.1693, 0.631], ["N", 0.1649, 0.669, 0.6194], ["N", 0.3315, 0.0013, 0.6196], ["N", 0.1627, 0.1661, 0.6202], ["N", 0.3271, 0.5, 0.6189], ["N", 0.4983, 0.834, 0.6205], ["N", 0.4956, 0.3332, 0.6207], ["N", 0.6647, 0.6661, 0.6212], ["N", 0.8301, 0.9996, 0.6197], ["N", 0.6608, 0.1704, 0.6198], ["N", 0.8319, 0.5016, 0.619], ["N", 0.998, 0.8343, 0.6194], ["N", 0.9993, 0.3347, 0.6181], ["Ga", 0.1667, 0.6671, 0.5755], ["Ga", 0.333, 0.0003, 0.5757], ["Ga", 0.1664, 0.1669, 0.5759], ["Ga", 0.3323, 0.4998, 0.5755], ["Ga", 0.4997, 0.8332, 0.5758], ["Ga", 0.4995, 0.3331, 0.5763], ["Ga", 0.6664, 0.6662, 0.5762], ["Ga", 0.8332, 0.9996, 0.5754], ["Ga", 0.6653, 0.1676, 0.5756], ["Ga", 0.8329, 0.5001, 0.5753], ["Ga", 0.9999, 0.8334, 0.5755], ["Ga", 0.0009, 0.3341, 0.5748], ["N", 0.0, 0.5, 0.5612], ["N", 0.1667, 0.8333, 0.5612], ["N", 0.0, 0.0, 0.5612], ["N", 0.1667, 0.3333, 0.5612], ["N", 0.3333, 0.6667, 0.5612], ["N", 0.3333, 0.1667, 0.5612], ["N", 0.5, 0.5, 0.5612], ["N", 0.6667, 0.8333, 0.5612], ["N", 0.5, 0.0, 0.5612], ["N", 0.6667, 0.3333, 0.5612], ["N", 0.8333, 0.6667, 0.5612], ["N", 0.8333, 0.1667, 0.5612], ["Ga", 0.0, 0.5, 0.517], ["Ga", 0.1667, 0.8333, 0.517], ["Ga", 0.0, 0.0, 0.517], ["Ga", 0.1667, 0.3333, 0.517], ["Ga", 0.3333, 0.6667, 0.517], ["Ga", 0.3333, 0.1667, 0.517], ["Ga", 0.5, 0.5, 0.517], ["Ga", 0.6667, 0.8333, 0.517], ["Ga", 0.5, 0.0, 0.517], ["Ga", 0.6667, 0.3333, 0.517], ["Ga", 0.8333, 0.6667, 0.517], ["Ga", 0.8333, 0.1667, 0.517], ["N", 0.1667, 0.6667, 0.5025], ["N", 0.3333, 1.0, 0.5025], ["N", 0.1667, 0.1667, 0.5025], ["N", 0.3333, 0.5, 0.5025], ["N", 0.5, 0.8333, 0.5025], ["N", 0.5, 0.3333, 0.5025], ["N", 0.6667, 0.6667, 0.5025], ["N", 0.8333, 1.0, 0.5025], ["N", 0.6667, 0.1667, 0.5025], ["N", 0.8333, 0.5, 0.5025], ["N", 0.0, 0.8333, 0.5025], ["N", 1.0, 0.3333, 0.5025], ["Ga", 0.1667, 0.6667, 0.4582], ["Ga", 0.3333, 1.0, 0.4582], ["Ga", 0.1667, 0.1667, 0.4582], ["Ga", 0.3333, 0.5, 0.4582], ["Ga", 0.5, 0.8333, 0.4582], ["Ga", 0.5, 0.3333, 0.4582], ["Ga", 0.6667, 0.6667, 0.4582], ["Ga", 0.8333, 1.0, 0.4582], ["Ga", 0.6667, 0.1667, 0.4582], ["Ga", 0.8333, 0.5, 0.4582], ["Ga", 0.0, 0.8333, 0.4582], ["Ga", 1.0, 0.3333, 0.4582], ["N", 0.0, 0.5, 0.4438], ["N", 0.1667, 0.8333, 0.4438], ["N", 0.0, 0.0, 0.4438], ["N", 0.1667, 0.3333, 0.4438], ["N", 0.3333, 0.6667, 0.4438], ["N", 0.3333, 0.1667, 0.4438], ["N", 0.5, 0.5, 0.4438], ["N", 0.6667, 0.8333, 0.4438], ["N", 0.5, 0.0, 0.4438], ["N", 0.6667, 0.3333, 0.4438], ["N", 0.8333, 0.6667, 0.4438], ["N", 0.8333, 0.1667, 0.4438], ["Ga", 0.0, 0.5, 0.3995], ["Ga", 0.1667, 0.8333, 0.3995], ["Ga", 0.0, 0.0, 0.3995], ["Ga", 0.1667, 0.3333, 0.3995], ["Ga", 0.3333, 0.6667, 0.3995], ["Ga", 0.3333, 0.1667, 0.3995], ["Ga", 0.5, 0.5, 0.3995], ["Ga", 0.6667, 0.8333, 0.3995], ["Ga", 0.5, 0.0, 0.3995], ["Ga", 0.6667, 0.3333, 0.3995], ["Ga", 0.8333, 0.6667, 0.3995], ["Ga", 0.8333, 0.1667, 0.3995], ["N", 0.1667, 0.6667, 0.385], ["N", 0.3333, 1.0, 0.385], ["N", 0.1667, 0.1667, 0.385], ["N", 0.3333, 0.5, 0.385], ["N", 0.5, 0.8333, 0.385], ["N", 0.5, 0.3333, 0.385], ["N", 0.6667, 0.6667, 0.385], ["N", 0.8333, 1.0, 0.385], ["N", 0.6667, 0.1667, 0.385], ["N", 0.8333, 0.5, 0.385], ["N", 0.0, 0.8333, 0.385], ["N", 1.0, 0.3333, 0.385], ["H", 0.3333, 1.0, 0.362], ["H", 0.1667, 0.1667, 0.362], ["H", 0.3333, 0.5, 0.362], ["H", 0.5, 0.8333, 0.362], ["H", 0.6667, 0.6667, 0.362], ["H", 0.6667, 0.1667, 0.362], ["H", 0.8333, 0.5, 0.362], ["H", 0.0, 0.8333, 0.362], ["H", 1.0, 0.3333, 0.362], ["Ga", 0.9972, 0.4916, 0.9996], ["Ga", 0.1636, 0.8345, 0.9991], ["Ga", 0.0022, 0.0034, 0.0038], ["Ga", 0.1694, 0.3324, 0.0021], ["Ga", 0.3306, 0.6717, 0.9972], ["Ga", 0.3368, 0.1684, 0.9994], ["Ga", 0.5035, 0.5058, 0.9996], ["Ga", 0.6697, 0.8376, 0.9996], ["Ga", 0.5022, 0.003, 0.9974], ["Ga", 0.6664, 0.3356, 0.0031], ["Ga", 0.8339, 0.6624, 0.0005], ["Ga", 0.8308, 0.1657, 0.004], ["N", 0.1615, 0.6649, 0.013], ["N", 0.3335, 0.9977, 0.0133], ["N", 0.1734, 0.169, 0.0159], ["N", 0.3349, 0.5065, 0.0129], ["N", 0.5007, 0.8354, 0.0124], ["N", 0.4987, 0.338, 0.015], ["N", 0.6714, 0.6717, 0.0145], ["N", 0.8327, 0.9987, 0.016], ["N", 0.663, 0.1659, 0.0157], ["N", 0.8369, 0.5001, 0.0153], ["N", 0.9981, 0.8311, 0.0147], ["N", 0.0019, 0.3318, 0.0161], ["Ga", 0.166, 0.6664, 0.0578], ["Ga", 0.3337, 0.9997, 0.0579], ["Ga", 0.1686, 0.1675, 0.0595], ["Ga", 0.3343, 0.502, 0.058], ["Ga", 0.5, 0.8338, 0.0576], ["Ga", 0.4991, 0.3341, 0.0589], ["Ga", 0.6677, 0.6677, 0.0586], ["Ga", 0.8327, 0.999, 0.0597], ["Ga", 0.6652, 0.1658, 0.0593], ["Ga", 0.8345, 0.5004, 0.0592], ["Ga", 1.0, 0.8321, 0.0589], ["Ga", 0.0006, 0.3338, 0.0596], ["N", 0.0, 0.5, 0.0732], ["N", 0.1667, 0.8333, 0.0732], ["N", 0.0, 0.0, 0.0732], ["N", 0.1667, 0.3333, 0.0732], ["N", 0.3333, 0.6667, 0.0732], ["N", 0.3333, 0.1667, 0.0732], ["N", 0.5, 0.5, 0.0732], ["N", 0.6667, 0.8333, 0.0732], ["N", 0.5, 0.0, 0.0732], ["N", 0.6667, 0.3333, 0.0732], ["N", 0.8333, 0.6667, 0.0732], ["N", 0.8333, 0.1667, 0.0732], ["Ga", 0.0, 0.5, 0.1175], ["Ga", 0.1667, 0.8333, 0.1175], ["Ga", 0.0, 0.0, 0.1175], ["Ga", 0.1667, 0.3333, 0.1175], ["Ga", 0.3333, 0.6667, 0.1175], ["Ga", 0.3333, 0.1667, 0.1175], ["Ga", 0.5, 0.5, 0.1175], ["Ga", 0.6667, 0.8333, 0.1175], ["Ga", 0.5, 0.0, 0.1175], ["Ga", 0.6667, 0.3333, 0.1175], ["Ga", 0.8333, 0.6667, 0.1175], ["Ga", 0.8333, 0.1667, 0.1175], ["N", 0.1667, 0.6667, 0.1319], ["N", 0.3333, 1.0, 0.1319], ["N", 0.1667, 0.1667, 0.1319], ["N", 0.3333, 0.5, 0.1319], ["N", 0.5, 0.8333, 0.1319], ["N", 0.5, 0.3333, 0.1319], ["N", 0.6667, 0.6667, 0.1319], ["N", 0.8333, 1.0, 0.1319], ["N", 0.6667, 0.1667, 0.1319], ["N", 0.8333, 0.5, 0.1319], ["N", 0.0, 0.8333, 0.1319], ["N", 1.0, 0.3333, 0.1319], ["Ga", 0.1667, 0.6667, 0.1762], ["Ga", 0.3333, 1.0, 0.1762], ["Ga", 0.1667, 0.1667, 0.1762], ["Ga", 0.3333, 0.5, 0.1762], ["Ga", 0.5, 0.8333, 0.1762], ["Ga", 0.5, 0.3333, 0.1762], ["Ga", 0.6667, 0.6667, 0.1762], ["Ga", 0.8333, 1.0, 0.1762], ["Ga", 0.6667, 0.1667, 0.1762], ["Ga", 0.8333, 0.5, 0.1762], ["Ga", 0.0, 0.8333, 0.1762], ["Ga", 1.0, 0.3333, 0.1762], ["N", 0.0, 0.5, 0.1907], ["N", 0.1667, 0.8333, 0.1907], ["N", 0.0, 0.0, 0.1907], ["N", 0.1667, 0.3333, 0.1907], ["N", 0.3333, 0.6667, 0.1907], ["N", 0.3333, 0.1667, 0.1907], ["N", 0.5, 0.5, 0.1907], ["N", 0.6667, 0.8333, 0.1907], ["N", 0.5, 0.0, 0.1907], ["N", 0.6667, 0.3333, 0.1907], ["N", 0.8333, 0.6667, 0.1907], ["N", 0.8333, 0.1667, 0.1907], ["Ga", 0.0, 0.5, 0.2349], ["Ga", 0.1667, 0.8333, 0.2349], ["Ga", 0.0, 0.0, 0.2349], ["Ga", 0.1667, 0.3333, 0.2349], ["Ga", 0.3333, 0.6667, 0.2349], ["Ga", 0.3333, 0.1667, 0.2349], ["Ga", 0.5, 0.5, 0.2349], ["Ga", 0.6667, 0.8333, 0.2349], ["Ga", 0.5, 0.0, 0.2349], ["Ga", 0.6667, 0.3333, 0.2349], ["Ga", 0.8333, 0.6667, 0.2349], ["Ga", 0.8333, 0.1667, 0.2349], ["N", 0.1667, 0.6667, 0.2494], ["N", 0.3333, 1.0, 0.2494], ["N", 0.1667, 0.1667, 0.2494], ["N", 0.3333, 0.5, 0.2494], ["N", 0.5, 0.8333, 0.2494], ["N", 0.5, 0.3333, 0.2494], ["N", 0.6667, 0.6667, 0.2494], ["N", 0.8333, 1.0, 0.2494], ["N", 0.6667, 0.1667, 0.2494], ["N", 0.8333, 0.5, 0.2494], ["N", 0.0, 0.8333, 0.2494], ["N", 1.0, 0.3333, 0.2494], ["H", 0.3333, 1.0, 0.2724], ["H", 0.1667, 0.1667, 0.2724], ["H", 0.3333, 0.5, 0.2724], ["H", 0.5, 0.8333, 0.2724], ["H", 0.6667, 0.6667, 0.2724], ["H", 0.6667, 0.1667, 0.2724], ["H", 0.8333, 0.5, 0.2724], ["H", 0.0, 0.8333, 0.2724], ["H", 1.0, 0.3333, 0.2724], ["O", 0.6989, 0.6538, 0.7175], ["O", 0.4365, 0.0907, 0.8997], ["O", 0.3191, 0.3522, 0.7251], ["Ta", 0.4367, 0.406, 0.7603], ["O", 0.068, 0.4839, 0.7852], ["O", 0.3089, 0.7128, 0.9572], ["O", 0.1913, 0.9998, 0.7291], ["O", 0.8883, 0.8322, 0.9169], ["O", 0.3219, 0.6621, 0.6762], ["O", 0.644, 0.977, 0.7467], ["O", 0.1669, 0.1098, 0.9053], ["Ta", 0.8173, 0.8242, 0.6977], ["O", 0.1754, 0.839, 0.6755], ["O", 0.1433, 0.9461, 0.7893], ["Ta", 0.2069, 0.4934, 0.8098], ["O", 0.0725, 0.3736, 0.9023], ["Lu", 0.1149, 0.6639, 0.7071], ["Ta", 0.9262, 0.5675, 0.8468], ["O", 0.3166, 0.4562, 0.7829], ["O", 0.8163, 0.3464, 0.7224], ["O", 0.678, 0.401, 0.6749], ["O", 0.3773, 0.2326, 0.7789], ["Ta", 0.5025, 0.4454, 0.882], ["O", 0.0314, 0.0174, 0.9634], ["Ta", 0.0676, 0.9467, 0.9295], ["Ta", 0.6959, 0.6933, 0.9384], ["O", 0.6756, 0.845, 0.678], ["O", 0.597, 0.5297, 0.8446], ["O", 0.3198, 0.6605, 0.8318], ["Ta", 0.6767, 0.6694, 0.8147], ["O", 0.3761, 0.1681, 0.9588], ["O", 0.8246, 0.5194, 0.882], ["Ta", 0.3102, 0.048, 0.7654], ["O", 0.64, 0.9339, 0.876], ["O", 0.8195, 0.6364, 0.9575], ["Ta", 0.7577, 0.9672, 0.8423], ["O", 0.1023, 0.1594, 0.7605], ["O", 0.8189, 0.484, 0.8136], ["Ta", 0.2357, 0.7714, 0.9254], ["O", 0.6038, 0.7877, 0.8173], ["Lu", 0.8583, 0.4102, 0.7718], ["O", 0.5838, 0.5622, 0.7809], ["Ta", 0.9465, 0.327, 0.6996], ["O", 0.8535, 0.74, 0.7966], ["O", 0.9957, 0.4979, 0.6737], ["O", 0.8323, 0.151, 0.9631], ["Ta", 0.6202, 0.077, 0.7794], ["O", 0.4362, 0.6365, 0.7283], ["O", 0.4133, 0.9713, 0.783], ["O", 0.5281, 0.0287, 0.955], ["O", 0.922, 0.1204, 0.9137], ["O", 0.9016, 0.1378, 0.8507], ["Lu", 0.2217, 0.5524, 0.8789], ["O", 0.8767, 0.9226, 0.7341], ["O", 0.1475, 0.3245, 0.6764], ["Ta", 0.3175, 0.508, 0.7004], ["O", 0.5916, 0.4075, 0.737], ["O", 0.1341, 0.48, 0.7183], ["O", 0.3039, 0.1348, 0.6764], ["O", 0.0291, 0.7639, 0.841], ["Ta", 0.5316, 0.1957, 0.9352], ["Lu", 0.1342, 0.1512, 0.7087], ["Ta", 0.2873, 0.0643, 0.8731], ["O", 0.6667, 0.3437, 0.9622], ["O", 0.6238, 0.6371, 0.9005], ["O", 0.6421, 0.2487, 0.7778], ["O", 0.3331, 0.9764, 0.844], ["O", 0.3853, 0.2596, 0.8643], ["O", 0.9708, 0.4372, 0.9582], ["Lu", 0.5084, 0.8436, 0.7118], ["O", 0.5393, 0.5577, 0.9595], ["Lu", 0.0842, 0.2103, 0.8755], ["Lu", 0.8268, 0.4613, 0.9276], ["O", 0.4824, 0.9909, 0.6762], ["O", 0.0871, 0.614, 0.9123], ["Ta", 0.9967, 0.285, 0.9398], ["O", 0.1535, 0.3163, 0.9605], ["O", 0.954, 0.1814, 0.721], ["O", 0.1789, 0.8919, 0.9007], ["O", 0.9192, 0.5979, 0.7318], ["Lu", 0.7024, 0.0291, 0.9243], ["Ta", 0.3346, 0.9982, 0.6986], ["O", 0.8584, 0.6891, 0.6764], ["O", 0.4475, 0.4994, 0.6741], ["Ta", 0.0042, 0.8989, 0.8194], ["O", 0.7209, 0.2324, 0.9174], ["O", 0.8414, 0.1934, 0.7767], ["O", 0.8223, 0.8341, 0.8469], ["O", 0.1159, 0.0452, 0.8481], ["O", 0.3125, 0.8338, 0.7227], ["O", 0.8961, 0.9939, 0.8009], ["O", 0.831, 0.2001, 0.6709], ["O", 0.0588, 0.515, 0.8471], ["O", 0.4485, 0.1056, 0.7316], ["Ta", 0.7431, 0.5064, 0.7106], ["Ta", 0.916, 0.08, 0.7618], ["O", 0.148, 0.8471, 0.9561], ["O", 0.637, 0.0289, 0.8201], ["O", 0.9809, 0.9804, 0.6763], ["O", 0.3509, 0.7764, 0.8922], ["O", 0.3498, 0.4628, 0.89], ["Lu", 0.4428, 0.8691, 0.8476], ["O", 0.5673, 0.37, 0.9121], ["O", 0.1778, 0.3696, 0.8406], ["O", 0.6847, 0.8475, 0.9555]]}, "structure_after_r2scan": {"lattice_angstrom": [[9.567, 5.524, 0.0], [-9.567, 5.524, 0.0], [0.0, 0.0, 44.225]], "sites_fractional": [["Ga", 0.9986, 0.5, 0.6324], ["Ga", 0.1651, 0.8346, 0.634], ["Ga", 0.9979, 0.9989, 0.6343], ["Ga", 0.1627, 0.3326, 0.6343], ["Ga", 0.3295, 0.666, 0.6343], ["Ga", 0.3297, 0.166, 0.6347], ["Ga", 0.4932, 0.4987, 0.6347], ["Ga", 0.6648, 0.8342, 0.6343], ["Ga", 0.4992, 0.0015, 0.6343], ["Ga", 0.6668, 0.3401, 0.6355], ["Ga", 0.8355, 0.6661, 0.6342], ["Ga", 0.8313, 0.1692, 0.6313], ["N", 0.1659, 0.669, 0.6195], ["N", 0.3328, 0.0011, 0.6197], ["N", 0.1635, 0.1659, 0.6202], ["N", 0.328, 0.5, 0.6191], ["N", 0.4991, 0.8337, 0.6207], ["N", 0.4962, 0.3332, 0.6207], ["N", 0.6655, 0.6664, 0.6212], ["N", 0.8309, 0.9994, 0.6198], ["N", 0.662, 0.1703, 0.6201], ["N", 0.8327, 0.5015, 0.619], ["N", 0.9992, 0.8342, 0.6195], ["N", 0.0001, 0.3348, 0.6182], ["Ga", 0.1669, 0.6672, 0.5756], ["Ga", 0.3332, 0.0003, 0.5758], ["Ga", 0.1664, 0.1668, 0.576], ["Ga", 0.3323, 0.4999, 0.5756], ["Ga", 0.4998, 0.8333, 0.576], ["Ga", 0.4995, 0.3332, 0.5763], ["Ga", 0.6665, 0.6663, 0.5763], ["Ga", 0.8333, 0.9996, 0.5756], ["Ga", 0.6654, 0.1676, 0.5758], ["Ga", 0.8331, 0.5001, 0.5754], ["Ga", 0.0001, 0.8334, 0.5757], ["Ga", 0.0011, 0.3341, 0.575], ["N", 0.0, 0.5, 0.5612], ["N", 0.1667, 0.8333, 0.5612], ["N", 0.0, 0.0, 0.5612], ["N", 0.1667, 0.3333, 0.5612], ["N", 0.3333, 0.6667, 0.5612], ["N", 0.3333, 0.1667, 0.5612], ["N", 0.5, 0.5, 0.5612], ["N", 0.6667, 0.8333, 0.5612], ["N", 0.5, 0.0, 0.5612], ["N", 0.6667, 0.3333, 0.5612], ["N", 0.8333, 0.6667, 0.5612], ["N", 0.8333, 0.1667, 0.5612], ["Ga", 0.0, 0.5, 0.517], ["Ga", 0.1667, 0.8333, 0.517], ["Ga", 0.0, 0.0, 0.517], ["Ga", 0.1667, 0.3333, 0.517], ["Ga", 0.3333, 0.6667, 0.517], ["Ga", 0.3333, 0.1667, 0.517], ["Ga", 0.5, 0.5, 0.517], ["Ga", 0.6667, 0.8333, 0.517], ["Ga", 0.5, 0.0, 0.517], ["Ga", 0.6667, 0.3333, 0.517], ["Ga", 0.8333, 0.6667, 0.517], ["Ga", 0.8333, 0.1667, 0.517], ["N", 0.1667, 0.6667, 0.5025], ["N", 0.3333, 1.0, 0.5025], ["N", 0.1667, 0.1667, 0.5025], ["N", 0.3333, 0.5, 0.5025], ["N", 0.5, 0.8333, 0.5025], ["N", 0.5, 0.3333, 0.5025], ["N", 0.6667, 0.6667, 0.5025], ["N", 0.8333, 1.0, 0.5025], ["N", 0.6667, 0.1667, 0.5025], ["N", 0.8333, 0.5, 0.5025], ["N", 0.0, 0.8333, 0.5025], ["N", 1.0, 0.3333, 0.5025], ["Ga", 0.1667, 0.6667, 0.4582], ["Ga", 0.3333, 1.0, 0.4582], ["Ga", 0.1667, 0.1667, 0.4582], ["Ga", 0.3333, 0.5, 0.4582], ["Ga", 0.5, 0.8333, 0.4582], ["Ga", 0.5, 0.3333, 0.4582], ["Ga", 0.6667, 0.6667, 0.4582], ["Ga", 0.8333, 1.0, 0.4582], ["Ga", 0.6667, 0.1667, 0.4582], ["Ga", 0.8333, 0.5, 0.4582], ["Ga", 0.0, 0.8333, 0.4582], ["Ga", 1.0, 0.3333, 0.4582], ["N", 0.0, 0.5, 0.4438], ["N", 0.1667, 0.8333, 0.4438], ["N", 0.0, 0.0, 0.4438], ["N", 0.1667, 0.3333, 0.4438], ["N", 0.3333, 0.6667, 0.4438], ["N", 0.3333, 0.1667, 0.4438], ["N", 0.5, 0.5, 0.4438], ["N", 0.6667, 0.8333, 0.4438], ["N", 0.5, 0.0, 0.4438], ["N", 0.6667, 0.3333, 0.4438], ["N", 0.8333, 0.6667, 0.4438], ["N", 0.8333, 0.1667, 0.4438], ["Ga", 0.0, 0.5, 0.3995], ["Ga", 0.1667, 0.8333, 0.3995], ["Ga", 0.0, 0.0, 0.3995], ["Ga", 0.1667, 0.3333, 0.3995], ["Ga", 0.3333, 0.6667, 0.3995], ["Ga", 0.3333, 0.1667, 0.3995], ["Ga", 0.5, 0.5, 0.3995], ["Ga", 0.6667, 0.8333, 0.3995], ["Ga", 0.5, 0.0, 0.3995], ["Ga", 0.6667, 0.3333, 0.3995], ["Ga", 0.8333, 0.6667, 0.3995], ["Ga", 0.8333, 0.1667, 0.3995], ["N", 0.1667, 0.6667, 0.385], ["N", 0.3333, 1.0, 0.385], ["N", 0.1667, 0.1667, 0.385], ["N", 0.3333, 0.5, 0.385], ["N", 0.5, 0.8333, 0.385], ["N", 0.5, 0.3333, 0.385], ["N", 0.6667, 0.6667, 0.385], ["N", 0.8333, 1.0, 0.385], ["N", 0.6667, 0.1667, 0.385], ["N", 0.8333, 0.5, 0.385], ["N", 0.0, 0.8333, 0.385], ["N", 1.0, 0.3333, 0.385], ["H", 0.3333, 1.0, 0.362], ["H", 0.1667, 0.1667, 0.362], ["H", 0.3333, 0.5, 0.362], ["H", 0.5, 0.8333, 0.362], ["H", 0.6667, 0.6667, 0.362], ["H", 0.6667, 0.1667, 0.362], ["H", 0.8333, 0.5, 0.362], ["H", 0.0, 0.8333, 0.362], ["H", 1.0, 0.3333, 0.362], ["Ga", 0.9984, 0.4893, 0.9994], ["Ga", 0.1651, 0.8327, 0.9986], ["Ga", 0.0037, 0.0013, 0.0034], ["Ga", 0.1712, 0.331, 0.0024], ["Ga", 0.3322, 0.6705, 0.9972], ["Ga", 0.3383, 0.1663, 0.9994], ["Ga", 0.5042, 0.5037, 0.9995], ["Ga", 0.6713, 0.8351, 0.9993], ["Ga", 0.5043, 0.001, 0.9977], ["Ga", 0.6673, 0.3336, 0.003], ["Ga", 0.8349, 0.66, 0.0002], ["Ga", 0.8324, 0.164, 0.0038], ["N", 0.1626, 0.6634, 0.0129], ["N", 0.3349, 0.9956, 0.0134], ["N", 0.1746, 0.167, 0.0159], ["N", 0.3364, 0.5055, 0.0131], ["N", 0.5028, 0.8335, 0.0126], ["N", 0.5001, 0.3365, 0.015], ["N", 0.6727, 0.6697, 0.0145], ["N", 0.8342, 0.9966, 0.0159], ["N", 0.6651, 0.1645, 0.0157], ["N", 0.8381, 0.4981, 0.0152], ["N", 0.9996, 0.8289, 0.0146], ["N", 0.0033, 0.3301, 0.0162], ["Ga", 0.1659, 0.6662, 0.0576], ["Ga", 0.3337, 0.9993, 0.0578], ["Ga", 0.1686, 0.1672, 0.0594], ["Ga", 0.3344, 0.5019, 0.058], ["Ga", 0.5004, 0.8337, 0.0576], ["Ga", 0.4992, 0.3339, 0.0587], ["Ga", 0.6679, 0.6676, 0.0585], ["Ga", 0.8328, 0.9987, 0.0595], ["Ga", 0.6654, 0.1656, 0.0592], ["Ga", 0.8347, 0.5003, 0.059], ["Ga", 0.0, 0.8318, 0.0586], ["Ga", 0.0006, 0.3337, 0.0595], ["N", 0.0, 0.5, 0.0732], ["N", 0.1667, 0.8333, 0.0732], ["N", 0.0, 0.0, 0.0732], ["N", 0.1667, 0.3333, 0.0732], ["N", 0.3333, 0.6667, 0.0732], ["N", 0.3333, 0.1667, 0.0732], ["N", 0.5, 0.5, 0.0732], ["N", 0.6667, 0.8333, 0.0732], ["N", 0.5, 0.0, 0.0732], ["N", 0.6667, 0.3333, 0.0732], ["N", 0.8333, 0.6667, 0.0732], ["N", 0.8333, 0.1667, 0.0732], ["Ga", 0.0, 0.5, 0.1175], ["Ga", 0.1667, 0.8333, 0.1175], ["Ga", 0.0, 0.0, 0.1175], ["Ga", 0.1667, 0.3333, 0.1175], ["Ga", 0.3333, 0.6667, 0.1175], ["Ga", 0.3333, 0.1667, 0.1175], ["Ga", 0.5, 0.5, 0.1175], ["Ga", 0.6667, 0.8333, 0.1175], ["Ga", 0.5, 0.0, 0.1175], ["Ga", 0.6667, 0.3333, 0.1175], ["Ga", 0.8333, 0.6667, 0.1175], ["Ga", 0.8333, 0.1667, 0.1175], ["N", 0.1667, 0.6667, 0.1319], ["N", 0.3333, 1.0, 0.1319], ["N", 0.1667, 0.1667, 0.1319], ["N", 0.3333, 0.5, 0.1319], ["N", 0.5, 0.8333, 0.1319], ["N", 0.5, 0.3333, 0.1319], ["N", 0.6667, 0.6667, 0.1319], ["N", 0.8333, 1.0, 0.1319], ["N", 0.6667, 0.1667, 0.1319], ["N", 0.8333, 0.5, 0.1319], ["N", 0.0, 0.8333, 0.1319], ["N", 1.0, 0.3333, 0.1319], ["Ga", 0.1667, 0.6667, 0.1762], ["Ga", 0.3333, 1.0, 0.1762], ["Ga", 0.1667, 0.1667, 0.1762], ["Ga", 0.3333, 0.5, 0.1762], ["Ga", 0.5, 0.8333, 0.1762], ["Ga", 0.5, 0.3333, 0.1762], ["Ga", 0.6667, 0.6667, 0.1762], ["Ga", 0.8333, 1.0, 0.1762], ["Ga", 0.6667, 0.1667, 0.1762], ["Ga", 0.8333, 0.5, 0.1762], ["Ga", 0.0, 0.8333, 0.1762], ["Ga", 1.0, 0.3333, 0.1762], ["N", 0.0, 0.5, 0.1907], ["N", 0.1667, 0.8333, 0.1907], ["N", 0.0, 0.0, 0.1907], ["N", 0.1667, 0.3333, 0.1907], ["N", 0.3333, 0.6667, 0.1907], ["N", 0.3333, 0.1667, 0.1907], ["N", 0.5, 0.5, 0.1907], ["N", 0.6667, 0.8333, 0.1907], ["N", 0.5, 0.0, 0.1907], ["N", 0.6667, 0.3333, 0.1907], ["N", 0.8333, 0.6667, 0.1907], ["N", 0.8333, 0.1667, 0.1907], ["Ga", 0.0, 0.5, 0.2349], ["Ga", 0.1667, 0.8333, 0.2349], ["Ga", 0.0, 0.0, 0.2349], ["Ga", 0.1667, 0.3333, 0.2349], ["Ga", 0.3333, 0.6667, 0.2349], ["Ga", 0.3333, 0.1667, 0.2349], ["Ga", 0.5, 0.5, 0.2349], ["Ga", 0.6667, 0.8333, 0.2349], ["Ga", 0.5, 0.0, 0.2349], ["Ga", 0.6667, 0.3333, 0.2349], ["Ga", 0.8333, 0.6667, 0.2349], ["Ga", 0.8333, 0.1667, 0.2349], ["N", 0.1667, 0.6667, 0.2494], ["N", 0.3333, 1.0, 0.2494], ["N", 0.1667, 0.1667, 0.2494], ["N", 0.3333, 0.5, 0.2494], ["N", 0.5, 0.8333, 0.2494], ["N", 0.5, 0.3333, 0.2494], ["N", 0.6667, 0.6667, 0.2494], ["N", 0.8333, 1.0, 0.2494], ["N", 0.6667, 0.1667, 0.2494], ["N", 0.8333, 0.5, 0.2494], ["N", 0.0, 0.8333, 0.2494], ["N", 1.0, 0.3333, 0.2494], ["H", 0.3333, 1.0, 0.2724], ["H", 0.1667, 0.1667, 0.2724], ["H", 0.3333, 0.5, 0.2724], ["H", 0.5, 0.8333, 0.2724], ["H", 0.6667, 0.6667, 0.2724], ["H", 0.6667, 0.1667, 0.2724], ["H", 0.8333, 0.5, 0.2724], ["H", 0.0, 0.8333, 0.2724], ["H", 1.0, 0.3333, 0.2724], ["O", 0.7017, 0.6547, 0.7181], ["O", 0.4322, 0.0751, 0.9014], ["O", 0.3175, 0.3504, 0.7251], ["Ta", 0.4383, 0.4074, 0.7601], ["O", 0.0692, 0.4859, 0.7853], ["O", 0.3124, 0.7098, 0.9573], ["O", 0.1931, 0.998, 0.729], ["O", 0.8865, 0.8247, 0.917], ["O", 0.3223, 0.6616, 0.6765], ["O", 0.6457, 0.9755, 0.7471], ["O", 0.1754, 0.102, 0.9057], ["Ta", 0.8173, 0.8229, 0.6978], ["O", 0.1766, 0.8389, 0.6756], ["O", 0.1481, 0.9429, 0.7895], ["Ta", 0.2047, 0.4869, 0.8098], ["O", 0.0766, 0.3667, 0.9025], ["Lu", 0.1177, 0.6647, 0.7072], ["Ta", 0.9291, 0.5611, 0.8469], ["O", 0.3153, 0.4542, 0.7823], ["O", 0.8177, 0.345, 0.7222], ["O", 0.6777, 0.3985, 0.6749], ["O", 0.3814, 0.2356, 0.7792], ["Ta", 0.5026, 0.4318, 0.8811], ["O", 0.0355, 0.0094, 0.9634], ["Ta", 0.0681, 0.9381, 0.929], ["Ta", 0.6954, 0.6852, 0.9377], ["O", 0.6746, 0.8426, 0.6783], ["O", 0.5985, 0.5235, 0.8445], ["O", 0.3223, 0.65, 0.8323], ["Ta", 0.677, 0.6675, 0.8155], ["O", 0.3808, 0.164, 0.9593], ["O", 0.8269, 0.5153, 0.8819], ["Ta", 0.3132, 0.0506, 0.7655], ["O", 0.6494, 0.9332, 0.8763], ["O", 0.8185, 0.6281, 0.9574], ["Ta", 0.7679, 0.9704, 0.8423], ["O", 0.1041, 0.1515, 0.7608], ["O", 0.8201, 0.4818, 0.8138], ["Ta", 0.2409, 0.7663, 0.9246], ["O", 0.6015, 0.7838, 0.8198], ["Lu", 0.8606, 0.4118, 0.7714], ["O", 0.5816, 0.5628, 0.7816], ["Ta", 0.9497, 0.3272, 0.6998], ["O", 0.8531, 0.7376, 0.7965], ["O", 0.997, 0.498, 0.6737], ["O", 0.8386, 0.146, 0.9633], ["Ta", 0.626, 0.0791, 0.7797], ["O", 0.4381, 0.6353, 0.7285], ["O", 0.4194, 0.9775, 0.7828], ["O", 0.5345, 0.0245, 0.9556], ["O", 0.9306, 0.1139, 0.9145], ["O", 0.9107, 0.138, 0.8524], ["Lu", 0.2255, 0.5442, 0.879], ["O", 0.8768, 0.9218, 0.7342], ["O", 0.1494, 0.3247, 0.6764], ["Ta", 0.3189, 0.5066, 0.7005], ["O", 0.5937, 0.4093, 0.737], ["O", 0.1364, 0.4808, 0.7183], ["O", 0.3048, 0.135, 0.6763], ["O", 0.03, 0.7566, 0.8402], ["Ta", 0.5334, 0.1879, 0.9355], ["Lu", 0.1356, 0.1489, 0.7087], ["Ta", 0.2893, 0.05, 0.8725], ["O", 0.67, 0.3371, 0.9623], ["O", 0.6177, 0.6246, 0.9004], ["O", 0.6463, 0.2505, 0.778], ["O", 0.3405, 0.963, 0.8444], ["O", 0.393, 0.2453, 0.8635], ["O", 0.9727, 0.4307, 0.9584], ["Lu", 0.5083, 0.8425, 0.7124], ["O", 0.5404, 0.5514, 0.9596], ["Lu", 0.0967, 0.2067, 0.876], ["Lu", 0.8283, 0.4526, 0.9272], ["O", 0.4845, 0.99, 0.6766], ["O", 0.0938, 0.6056, 0.9124], ["Ta", 0.0027, 0.2802, 0.94], ["O", 0.1589, 0.3134, 0.961], ["O", 0.9609, 0.1854, 0.7218], ["O", 0.1734, 0.8766, 0.8996], ["O", 0.9202, 0.5964, 0.7319], ["Lu", 0.7095, 0.0238, 0.924], ["Ta", 0.3373, 0.0003, 0.6987], ["O", 0.8574, 0.6866, 0.6764], ["O", 0.4502, 0.4999, 0.6742], ["Ta", 0.006, 0.8925, 0.8189], ["O", 0.7245, 0.2253, 0.9174], ["O", 0.8459, 0.1945, 0.7768], ["O", 0.8263, 0.8323, 0.847], ["O", 0.1199, 0.036, 0.8484], ["O", 0.3149, 0.8355, 0.7231], ["O", 0.8985, 0.993, 0.8012], ["O", 0.8353, 0.1976, 0.6713], ["O", 0.0615, 0.5079, 0.8475], ["O", 0.4505, 0.1099, 0.7313], ["Ta", 0.7447, 0.506, 0.7103], ["Ta", 0.9184, 0.0784, 0.7618], ["O", 0.1515, 0.8418, 0.9556], ["O", 0.6446, 0.0296, 0.8203], ["O", 0.9812, 0.9798, 0.6763], ["O", 0.3578, 0.7671, 0.8922], ["O", 0.344, 0.4392, 0.8889], ["Lu", 0.4539, 0.8579, 0.8474], ["O", 0.5702, 0.36, 0.9117], ["O", 0.1772, 0.3588, 0.8394], ["O", 0.6867, 0.8407, 0.9555]]}, "definitions": "The barrier for holes is the channel's valence edge less the insulator's, and that for electrons is the insulator's conduction edge less the channel's. By our own rule, the glass's valence edge passes over one filled level for every 20 anions, which in oxides usually puts it 0.2 to 0.7 eV under the highest, and with nitrogen can put it further. Its conduction edge passes over up to as many empty levels that are spread over fewer than ten atoms.", "run_times": ["r²SCAN and HSE06 on the channel's crystal (4 atoms): 11 s on 16 vCPUs (Intel Xeon).", "melt, quench and vibrations of the glass with PET-MAD, 6 runs (96 atoms): 981 to 3,598 s each on 4 vCPUs (AMD EPYC, Intel Xeon).", "r²SCAN relaxation of the glass in the DFT code, 6 runs (96 atoms): 207 to 634 s each on 16 vCPUs (AMD EPYC, Intel Xeon).", "levels of the glass in the DFT code, once with HSE06 and twice with dielectric-dependent PBE0, 6 runs (96 atoms): 291 to 834 s each on 16 vCPUs (AMD EPYC, Intel Xeon).", "melt and quench of the insulator on the channel with PET-MAD, 10 runs (273 atoms): 952 to 2,759 s each on 16 vCPUs (AMD EPYC, Intel Xeon).", "r²SCAN relaxation of the stack in the DFT code, 10 runs (363 atoms): 328 to 867 s each on 16 vCPUs (Intel Xeon)."]}